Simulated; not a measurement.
{"formula": "C6H24B2CrN2", "space_group": "C2/c", "property": "band gap and magnetic moments under pressure", "method": {"name": "r²SCAN+rVV10, from cells of slightly less and more volume with the shape and atoms relaxed, at 0 K", "program": "dft", "known_error": "In our tests of r²SCAN on nine mostly stiff crystals without moments, the gap's dE/d ln V was on average 1.0 eV from the measured one and its dE/dP 7 meV per GPa, though a soft crystal's error per GPa can be many times that, and those tests say nothing of a magnet's slopes."}, "notes": ["Its molecules, chains or layers are only weakly bound to one another, so the modulus, and any slope per GPa, is rough.", "The remaining notes are on the crystal's structure and ground state.", "Without a U, the gap in r²SCAN+rVV10 of a compound with moments on an open d shell can be several times too narrow.", "r²SCAN+rVV10 can choose the wrong magnetic order, or give one to a crystal that really has none."], "caution": "Some of these results are doubtful; see the notes after them.", "values": {"gap_slope_with_pressure_meV_per_GPa": 59.9, "gap_slope_with_log_volume_eV": -0.65, "least_direct_gap_slope_with_log_volume_eV": -0.64, "log_moment_slope_with_log_volume": 0.04, "hydrostatic_bulk_modulus_GPa": 10.8}, "structure": {"cell": {"a": 8.369, "b": 15.641, "c": 9.366, "beta": 115.78}, "sites": [["N", "8f", 0.1865, 0.1259, 0.2867], ["H", "8f", 0.0578, 0.3302, 0.5538], ["H", "8f", 0.0763, 0.4422, 0.5897], ["H", "8f", 0.1085, 0.2009, 0.43], ["H", "8f", 0.1024, 0.0393, 0.6179], ["H", "8f", 0.1035, 0.1443, 0.039], ["H", "8f", 0.1491, 0.1547, 0.7185], ["H", "8f", 0.1625, 0.2612, 0.2968], ["H", "8f", 0.148, 0.4297, 0.2365], ["H", "8f", 0.1663, 0.6038, 0.9673], ["H", "8f", 0.1838, 0.946, 0.3565], ["H", "8f", 0.1915, 0.3059, 0.8346], ["H", "8f", 0.2052, 0.4191, 0.8635], ["Cr", "4e", 0, 0.0251, 0.25], ["B", "8f", 0.1985, 0.081, 0.7372], ["C", "8f", 0.0963, 0.2031, 0.3091], ["C", "8f", 0.143, 0.3864, 0.5718], ["C", "8f", 0.2251, 0.1373, 0.1479]], "relaxed_in": "r²SCAN+rVV10", "starting_structure": "a measured one from the Crystallography Open Database"}, "ground_state": {"method": "r²SCAN+rVV10", "program": "dft", "energy_above_hull_meV_per_atom": 243, "band_gap_eV": 2.44, "magnetic_order": "antiferromagnetic"}, "notes_on_the_results": {"notes": ["With 2% less and more volume (steps of 0.02 in ln V), and the shape and atoms relaxed, in the same magnetic order, the pressure changes by +0.24 and −0.20 GPa, which is a bulk modulus of 10.8 GPa. Each 1% of volume changes a by 0.34%, b by 0.23% and c by 0.44%, and the angles too.", "The r²SCAN+rVV10 gap changes by +12 meV when squeezed and by −14 meV when stretched, so dE/d ln V is −0.65 eV and dE/dP is 59.9 meV per GPa.", "The gap stays direct, so the least direct gap has nearly the same slope.", "The integral of the spin density's size, which is 0.12 μB per atom, changes by −0.08% when squeezed and by +0.07% when stretched, so d ln m/d ln V is 0.04.", "A slope of under 1 eV in the volume is within the method's error, so even its sign is unsure.", "The remaining notes are on the crystal's structure and ground state.", "Its volume ends 6% smaller than in the measured structure from which it began. The calculation leaves out thermal and zero-point expansion."]}, "run_times": {"this_property": ["r²SCAN+rVV10 relaxation in a fixed cell, 9 runs (70 atoms, 80 k-points, spin-polarised): from 66 s (1 step) to 4.1 min (6 steps) on 16 vCPUs, summing to 20 min.", "r²SCAN+rVV10 single point with band energies, 3 runs (70 atoms, 80 k-points, spin-polarised): from 68 s (bands at 34 k-points) to 98 s (bands at 33 k-points) on 16 vCPUs (Intel Xeon), summing to 3.9 min.", "Together these used 6.5 vCPU-hours."]}}